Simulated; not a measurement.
{"formula": "Zr3MnGa3", "space_group": "C2/m", "property": "altermagnetism and spin splitting", "method": {"name": "r²SCAN", "program": "dft", "known_error": "Its classing of a given order agreed with a second analysis for all 137 antiferromagnets in our tests, so it is as sure as the calculated order and structure."}, "notes": ["In the calculated order, spins are opposed in all of the Mn–Mn pairs at 3.23 Å and in none at 4.01 Å. The real crystal's pattern can be another.", "The remaining notes are on the crystal's structure and ground state.", "r²SCAN can give a metal moments that are too large, or that the real one lacks, and can choose the wrong order."], "values": {"is_altermagnet": false, "largest_spin_moment_within_a_sphere_μB": 3.45}, "structure": {"cell": {"a": 10.358, "b": 4.007, "c": 13.292, "beta": 109.65}, "sites": [["Zr", "4i", 0.0145, 0, 0.3733], ["Zr", "4i", 0.1072, 0, 0.923], ["Zr", "4i", 0.2409, 0, 0.2279], ["Mn", "4i", 0.2639, 0, 0.5986], ["Ga", "4i", 0.3751, 0, 0.4534], ["Ga", "4i", 0.3833, 0, 0.9254], ["Ga", "4i", 0.474, 0, 0.7708]], "relaxed_in": "r²SCAN", "starting_structure": "a calculated one from the Alexandria database"}, "ground_state": {"method": "r²SCAN", "program": "dft", "energy_above_hull_meV_per_atom": 25, "magnetic_order": "antiferromagnetic"}, "notes_on_the_results": {"notes": ["It isn't an altermagnet, since an inversion takes one spin's atoms to the other's, which makes the two spins' bands the same at every k-point. None of the orders that were searched is one."]}}